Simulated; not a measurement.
{"formula": "MgCoMn3O8", "space_group": "C2/m", "property": "Bader charges", "method": {"name": "r²SCAN+U (U = 2.3 eV on Co and 1.7 eV on Mn), with Bader's analysis of the density", "program": "our DFT code", "known_error": "In our tests on over 100 crystals, our DFT code's and VASP's mean charges of an element differed by 0.01 e in the median, and by about 0.3 e at most, in perchlorates, where our DFT code's match a calculation with all the electrons."}, "notes": ["Sites are numbered by element in the order of the structure's list, and are given only where an element's atoms differ by 0.05 e or more.", "A Bader charge is not an oxidation state: in a salt it's usually smaller, and in an alloy it also counts how the atoms share the space.", "Our own script averages the atoms' charges, and gives any maximum of the density on a bond between two like atoms of a non-metal or metalloid to those atoms.", "The remaining notes are on the crystal's structure and ground state.", "In our tests on oxides, the gap in r²SCAN with a U missed measured ones by 0.5 eV on average, and was about as often too wide as too narrow.", "r²SCAN+U can choose the wrong magnetic order, or give one to a crystal that really has none."], "caution": "The crystal's structure or ground state is in some doubt; see the notes after the results.", "structure": {"cell": {"a": 10.136, "b": 5.748, "c": 5.691, "beta": 122.15}, "sites": [["Mg", "2a", 0, 0, 0], ["Co", "2b", 0, 0.5, 0], ["Mn", "2d", 0, 0.5, 0.5], ["Mn", "4e", 0.25, 0.25, 0], ["O", "4i", 0.2351, 0, 0.2021], ["O", "4i", 0.2796, 0, 0.807], ["O", "8j", 0.0293, 0.2644, 0.772]], "relaxed_in": "r²SCAN+U (U = 2.3 eV on Co and 1.7 eV on Mn)", "starting_structure": "a calculated one from the Materials Project"}, "values": {"mean_charges_e": {"Mg": 1.77, "Co": 1.52, "Mn": 1.93, "O": -1.14}, "charges_of_unlike_sites_e": {"Mn1": 1.86, "Mn2": 1.97, "O1": -1.2, "O2": -0.99, "O3": -1.18}, "mean_basin_volumes_Å3": {"Mg": 4.6, "Co": 7.6, "Mn": 7.3, "O": 13.3}}, "ground_state": {"method": "r²SCAN+U", "program": "our DFT code", "energy_above_hull_meV_per_atom": 126, "magnetic_order": "ferrimagnetic"}, "notes_on_the_results": {"notes": ["The remaining notes are on the crystal's structure and ground state.", "Another structure of this formula, one from the Materials Project in space group R-3m, lies 69 meV per atom below the crystal."]}, "run_times": {"this_property": ["Our DFT code, r²SCAN+U single point with Bader charges (13 atoms, 294 k-points, spin-polarised): 47 s on 16 vCPUs (AMD EPYC)."]}}